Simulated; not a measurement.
{"formula": "C9H14BrCl3", "space_group": "P-1", "property": "band gap", "method": {"name": "HSE06, without phonons or spin–orbit coupling, but for the values that name the coupling", "program": "dft", "known_error": "In our tests on crystals of molecules or rare-gas atoms, HSE06's gap was 2 to 4.6 eV narrower than our G₀W₀'s and 3.8 narrower than one measured band gap, though 0.3 above one edge of absorption."}, "notes": ["Coordinates of k are in the reciprocal axes of the conventional cell."], "structure": {"cell": {"a": 7.433, "b": 8.739, "c": 9.116, "alpha": 89.5, "beta": 77.97, "gamma": 71.65}, "sites": [["C", "2i", 0.0498, 0.3605, 0.1671], ["C", "2i", 0.0804, 0.4852, 0.2677], ["C", "2i", 0.1308, 0.1816, 0.1948], ["C", "2i", 0.2934, 0.482, 0.2461], ["C", "2i", 0.3068, 0.6532, 0.2327], ["C", "2i", 0.353, 0.111, 0.1693], ["C", "2i", 0.3564, 0.2434, 0.4225], ["C", "2i", 0.3962, 0.3973, 0.3689], ["C", "2i", 0.4266, 0.0968, 0.3136], ["H", "2i", -0.0089, 0.6044, 0.2435], ["H", "2i", 0.0235, 0.4705, 0.3858], ["H", "2i", 0.0626, 0.1577, 0.3074], ["H", "2i", 0.1069, 0.6108, 0.8223], ["H", "2i", 0.0839, 0.1149, 0.1174], ["H", "2i", 0.1084, 0.3784, 0.0498], ["H", "2i", 0.2005, 0.2661, 0.4644], ["H", "2i", 0.3509, 0.482, 0.4676], ["H", "2i", 0.3744, 0.4224, 0.1362], ["H", "2i", 0.3956, -0.0035, 0.3739], ["H", "2i", 0.4004, -0.0101, 0.1154], ["H", "2i", 0.4216, 0.1818, 0.091], ["H", "2i", 0.4197, 0.2102, 0.5206], ["H", "2i", 0.4472, 0.6289, 0.6695], ["Br", "2i", 0.2823, 0.9811, 0.7415], ["Cl", "2i", 0.1704, 0.7806, 0.3981], ["Cl", "2i", 0.2188, 0.7436, 0.0737], ["Cl", "2i", 0.4461, 0.348, 0.7945]], "relaxed_in": "r²SCAN+rVV10", "starting_structure": "a measured one from the Crystallography Open Database"}, "values": {"band_gap_eV": 5.53, "gap_type": "direct", "valence_top_at": "Γ", "conduction_bottom_at": "Γ", "least_direct_gap_eV": 5.53, "band_gap_with_spin_orbit_eV": 5.45}, "ground_state": {"method": "r²SCAN+rVV10", "program": "dft", "energy_above_hull_meV_per_atom": 95, "band_gap_eV": 4.4, "magnetic_order": "none"}, "notes_on_the_results": {"notes": ["The valence bands are as high at a point near k = (0.17, 0.04, −0.06), to within 0.01 eV.", "The gap with spin–orbit coupling is HSE06's, less the 0.08 eV that the coupling takes from the gap in r²SCAN on this structure."]}, "run_times": {"this_property": ["HSE06 single point with band energies (54 atoms, 12 k-points, bands at 7 k-points): 26 s on 16 vCPUs (AMD EPYC).", "r²SCAN single point, 2 runs (54 atoms): 7 s (18 k-points) and 13 s (75 k-points) on 16 vCPUs (AMD EPYC).", "r²SCAN single point with band energies, 2 runs (54 atoms, 18 k-points): 11 s (bands at 30 k-points) and 23 s (bands at 107 k-points) on 16 vCPUs (AMD EPYC).", "r²SCAN+SOC single point with band energies (54 atoms, 18 k-points, with a search for the band edges over many further k-points): 19 s on 16 vCPUs (AMD EPYC).", "Together these used 26 vCPU-minutes.", "Of these, the runs added for a study of the band edges with spin–orbit coupling (methods run: r²SCAN, r²SCAN+SOC) used 19 vCPU-minutes.", "A calculation may also rest on runs that weren't added for it."]}}